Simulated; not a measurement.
{"formula": "Na2UF6", "space_group": "P-3", "property": "infrared spectrum", "method": {"name": "r²SCAN+U (U = 1 eV on uranium), from the harmonic vibrations at Γ and the Born charges, with those charges from Berry phases, and with the electronic permittivity in HSE06", "program": "dft", "known_error": "In our tests of r²SCAN on 200 measured infrared and Raman lines of 41 crystals, half of the frequencies were within 1.6% and nine in ten within 7%, soft ones worst, but no intensity was compared with a measurement; none of those tests was on a magnet."}, "notes": ["In our tests HSE06's electronic permittivity was 5% below the measured one in MnO, and 7 to 25% below PBEsol+U's in four oxides.", "By symmetry, the optical modes are 8Ag + 8Eg, seen in Raman spectra alone; and 9Au + 9Eu, seen in infrared spectra alone.", "Only a few kinds of bond are examined in naming a mode's motion, so it may also stretch others.", "The magnetic order has less symmetry than the atoms, and the modes are averaged over its domains, so any splitting that it causes is left out.", "The lines are at their harmonic, transverse frequencies. Stability away from Γ wasn't calculated. Intensities are areas, averaged over directions and for a mole of the formula as it's written. A relative one has the largest as 100, and is null where symmetry forbids the line. Brackets give the direction of the field that is absorbed. Only the main shares of the kinetic energy are given.", "The values leave out spin–orbit coupling.", "The remaining notes are on the crystal's structure and ground state.", "The ground state's moments on uranium are the spins alone, without the orbital moments that spin–orbit coupling brings. The real moments on uranium, and their order, may be quite different, or they may vanish.", "In our tests on UO₂, CeO₂ and CeF₃, the gap in r²SCAN+U was about 1 to 3 eV too narrow (against the measured gaps in Chen and Kaltsoyannis, J. Phys. Chem. C 126, 11426, 2022; Lukens et al., Chemical Science, 2023; and Itoh et al., Journal of Luminescence, 2009).", "With spin–orbit coupling a gap in r²SCAN+U is usually too narrow, so it needn't be nearer the real one than the gap without.", "r²SCAN+U can choose the wrong magnetic order, or give one to a crystal that really has none."], "caution": "Some of these results are doubtful; see the notes after them.", "structure": {"cell": {"a": 6.085, "c": 7.165}, "sites": [["Na", "1a", 0, 0, 0], ["Na", "1b", 0, 0, 0.5], ["Na", "2d", "1/3", "2/3", 0.1255], ["U", "2d", "1/3", "2/3", 0.6428], ["F", "6g", 0.0841, 0.3917, 0.393], ["F", "6g", 0.0925, 0.384, 0.8559]], "relaxed_in": "r²SCAN+U (U = 1 eV on uranium)", "starting_structure": "a measured one from the Crystallography Open Database"}, "values": {"infrared_active_lines": 18, "strongest_line_cm-1": 360, "its_intensity_km_per_mol": 330, "total_intensity_km_per_mol": 2246, "highest_polar_longitudinal_frequency_cm-1": 513, "lines": [{"frequency_cm-1": 47, "symmetry": "Au (∥ c)", "relative_intensity": 8, "raman_active": false, "kinetic_energy": "Na 76%, F 20%"}, {"frequency_cm-1": 109, "symmetry": "Eg", "relative_intensity": null, "raman_active": true, "kinetic_energy": "U 46%, F 29%, Na 25%"}, {"frequency_cm-1": 110, "symmetry": "Ag", "relative_intensity": null, "raman_active": true, "kinetic_energy": "U 77%, Na 16%"}, {"frequency_cm-1": 114, "symmetry": "Eu (⊥ c)", "relative_intensity": 0, "raman_active": false, "kinetic_energy": "F 61%, Na 31%"}, {"frequency_cm-1": 128, "symmetry": "Eu (⊥ c)", "relative_intensity": 28, "raman_active": false, "kinetic_energy": "Na 67%, F 30%", "motion": "stretches Na–F"}, {"frequency_cm-1": 143, "symmetry": "Eg", "relative_intensity": null, "raman_active": true, "kinetic_energy": "F 66%, Na 19%, U 15%"}, {"frequency_cm-1": 152, "symmetry": "Eg", "relative_intensity": null, "raman_active": true, "kinetic_energy": "Na 51%, U 26%, F 22%", "motion": "stretches Na–F"}, {"frequency_cm-1": 162, "symmetry": "Au (∥ c)", "relative_intensity": 6, "raman_active": false, "kinetic_energy": "Na 89%", "motion": "stretches Na–F"}, {"frequency_cm-1": 164, "symmetry": "Au (∥ c)", "relative_intensity": 45, "raman_active": false, "kinetic_energy": "F 50%, Na 48%"}, {"frequency_cm-1": 174, "symmetry": "Eu (⊥ c)", "relative_intensity": 49, "raman_active": false, "kinetic_energy": "F 66%, Na 31%"}, {"frequency_cm-1": 174, "symmetry": "Ag", "relative_intensity": null, "raman_active": true, "kinetic_energy": "Na 69%, F 23%", "motion": "stretches Na–F"}, {"frequency_cm-1": 174, "symmetry": "Au (∥ c)", "relative_intensity": 43, "raman_active": false, "kinetic_energy": "F 54%, Na 45%", "motion": "stretches Na–F"}, {"frequency_cm-1": 177, "symmetry": "Ag", "relative_intensity": null, "raman_active": true, "kinetic_energy": "F 98%"}, {"frequency_cm-1": 188, "symmetry": "Eg", "relative_intensity": null, "raman_active": true, "kinetic_energy": "F 94%"}, {"frequency_cm-1": 190, "symmetry": "Eu (⊥ c)", "relative_intensity": 58, "raman_active": false, "kinetic_energy": "Na 58%, F 36%"}, {"frequency_cm-1": 213, "symmetry": "Eu (⊥ c)", "relative_intensity": 75, "raman_active": false, "kinetic_energy": "F 50%, Na 37%", "motion": "stretches Na–F"}, {"frequency_cm-1": 218, "symmetry": "Au (∥ c)", "relative_intensity": 18, "raman_active": false, "kinetic_energy": "F 64%, U 20%, Na 17%"}, {"frequency_cm-1": 231, "symmetry": "Eg", "relative_intensity": null, "raman_active": true, "kinetic_energy": "F 98%"}, {"frequency_cm-1": 241, "symmetry": "Au (∥ c)", "relative_intensity": 0, "raman_active": false, "kinetic_energy": "F 97%"}, {"frequency_cm-1": 243, "symmetry": "Ag", "relative_intensity": null, "raman_active": true, "kinetic_energy": "F 82%"}, {"frequency_cm-1": 254, "symmetry": "Eu (⊥ c)", "relative_intensity": 99, "raman_active": false, "kinetic_energy": "Na 55%, F 43%", "motion": "stretches Na–F"}, {"frequency_cm-1": 279, "symmetry": "Eu (⊥ c)", "relative_intensity": 25, "raman_active": false, "kinetic_energy": "F 92%", "motion": "stretches U–F"}, {"frequency_cm-1": 290, "symmetry": "Ag", "relative_intensity": null, "raman_active": true, "kinetic_energy": "F 100%", "motion": "stretches U–F"}, {"frequency_cm-1": 302, "symmetry": "Ag", "relative_intensity": null, "raman_active": true, "kinetic_energy": "F 100%", "motion": "stretches Na–F"}, {"frequency_cm-1": 312, "symmetry": "Eg", "relative_intensity": null, "raman_active": true, "kinetic_energy": "F 98%", "motion": "stretches U–F"}, {"frequency_cm-1": 320, "symmetry": "Au (∥ c)", "relative_intensity": 4, "raman_active": false, "kinetic_energy": "F 91%"}, {"frequency_cm-1": 331, "symmetry": "Eu (⊥ c)", "relative_intensity": 21, "raman_active": false, "kinetic_energy": "F 98%", "motion": "stretches U–F and Na–F"}, {"frequency_cm-1": 353, "symmetry": "Ag", "relative_intensity": null, "raman_active": true, "kinetic_energy": "F 96%", "motion": "stretches U–F"}, {"frequency_cm-1": 356, "symmetry": "Eg", "relative_intensity": null, "raman_active": true, "kinetic_energy": "F 95%", "motion": "stretches U–F"}, {"frequency_cm-1": 360, "symmetry": "Au (∥ c)", "relative_intensity": 100, "raman_active": false, "kinetic_energy": "F 85%", "motion": "stretches U–F"}, {"frequency_cm-1": 373, "symmetry": "Eg", "relative_intensity": null, "raman_active": true, "kinetic_energy": "F 98%", "motion": "stretches U–F"}, {"frequency_cm-1": 383, "symmetry": "Eu (⊥ c)", "relative_intensity": 93, "raman_active": false, "kinetic_energy": "F 95%", "motion": "stretches U–F"}, {"frequency_cm-1": 495, "symmetry": "Au (∥ c)", "relative_intensity": 5, "raman_active": false, "kinetic_energy": "F 100%", "motion": "stretches U–F"}, {"frequency_cm-1": 498, "symmetry": "Ag", "relative_intensity": null, "raman_active": true, "kinetic_energy": "F 94%", "motion": "stretches U–F"}]}, "ground_state": {"method": "r²SCAN+U", "program": "dft", "energy_above_hull_meV_per_atom": 0, "magnetic_order": "antiferromagnetic", "kind_of_order_is_decided_in_this_method": false}, "notes_on_the_results": {"notes": ["The second strongest line, at 254 cm⁻¹, is 99% as strong as the strongest, so a small error could make them change places.", "The Born charges, as means over directions and each element's atoms, are 1.14 for Na, 4.90 for U and −1.20 for F. A line's dipole needn't follow from the mean Born charges, since their principal values run from 0.79 to 1.33 for Na and from −2.00 to −0.67 for F.", "The remaining notes are on the crystal's structure and ground state.", "The crystal's relaxation began in space group P3 with 18 atoms in the primitive cell, and ended within 0.03 Å of the higher symmetry of space group P-3.", "The magnetic order is undecided, since the lowest states are too close to rank with confidence.", "The gap depends on the order: in r²SCAN+U and on the same k-points, another state, with a net moment of 2.0 μB per formula unit, has a gap that is 0.14 eV narrower."]}, "run_times": {"this_property": ["r²SCAN+U finite-difference Γ-point phonons with their ground state (18 atoms, 81 k-points, spin-polarised): 39 min on 16 vCPUs (AMD EPYC).", "r²SCAN+U single point with Berry-phase polarisation, 37 runs (18 atoms, 100 k-points, spin-polarised): 42 s to 2.3 min each on 16 vCPUs (AMD EPYC), summing to 53 min.", "HSE06 single point (18 atoms, 18 k-points, spin-polarised): 5.5 min on 16 vCPUs (AMD EPYC).", "HSE06 DFPT permittivity and Born charges with their ground state (18 atoms, 18 k-points, spin-polarised): 27 min on 16 vCPUs (AMD EPYC).", "Together these used 33 vCPU-hours."]}}